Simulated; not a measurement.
{"formula": "Pt3O4", "space_group": "Pm-3n", "property": "electric field gradients and quadrupole couplings", "method": {"name": "r²SCAN", "program": "dft", "known_error": "In our tests on 74 crystals, 83 quadrupole couplings of various elements lay typically 10% from the measured ones, and within 25% four times in five, though small ones can be far off."}, "notes": ["The gradients are for atoms at rest. Vzz is the tensor's principal value of largest size. A coupling is the size of eQVzz/h, for the isotope's tabulated quadrupole moment Q (Stone, IAEA, INDC(NDS)-0833, 2021).", "Spin–orbit coupling is left out, which can move the gradients at and beside Pt. In our tests it moved some heavy elements' by next to nothing, and Bi's in Bi₂Se₃ by over half."], "values": {"sites": {"Pt": {"Vzz_1e21_V_per_m2": null}, "O": {"Vzz_1e21_V_per_m2": -16.4, "asymmetry": 0.0, "Vzz_axis": "along ⟨111⟩", "isotope": "17O", "quadrupole_coupling_size_MHz": 10.1, "highest_NQR_line_MHz": 3.04}}}, "structure": {"cell": {"a": 5.594}, "sites": [["Pt", "6c", 0.25, 0, 0.5], ["O", "8e", 0.25, 0.25, 0.25]], "relaxed_in": "r²SCAN", "starting_structure": "a measured one from the Crystallography Open Database"}, "ground_state": {"method": "r²SCAN", "program": "dft", "energy_above_hull_meV_per_atom": 0, "magnetic_order": "none"}, "notes_on_the_results": {"notes": ["In 10²¹ V/m², Vzz comes out as +16.1 (asymmetry 0.00) at Pt. That isn't given as a value, since it's what is left of large parts that cancel, on which our codes have disagreed.", "By Löwdin's projections, O's p orbital along the axis of Vzz holds 1.88 electrons, and the two across it 1.53 each on average. These counts move charge from anions to cations, so they compare only between sites with like neighbours, and to about 0.03 electron. They can explain a change of tens of percent in a gradient, but no smaller one."]}, "run_times": {"this_property": ["r²SCAN single point with electric field gradients, 2 runs (14 atoms): 9 s (500 k-points) and 17 s (1,024 k-points) on 4 vCPUs (Intel Xeon).", "r²SCAN single point (14 atoms, 500 k-points): 10 s on 4 vCPUs (Intel Xeon).", "Together these used 2.4 vCPU-minutes."]}}